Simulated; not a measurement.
{"formula": "La2(SO4)3", "space_group": "C2/c", "property": "surface energy and band edges", "of": {"face": "(0 0 1)", "termination": "half a plane of O, with O at 0.74 Å beneath it as cut"}, "method": {"name": "r²SCAN on a slab, with HSE06 for the band edges that are marked so", "program": "dft", "known_error": "In our tests on ten faces, ionisation energies were on average 0.4 eV off in HSE06 and 0.8 in r²SCAN, and up to 1.1 and 1.7 too low (MgO), and seven faces' affinities 0.3 and 0.4 eV off on average, and up to 0.9 and 1.2; the surface energy is untested."}, "notes": ["The band edges are the crystal's own, and leave out the face's states in the gap.", "The cut leaves half of one plane on each side, and a face that ends in a whole plane can have very different values.", "The cut breaks 8.1 La–O (2.51 to 2.52 Å) bonds per nm², for the two new faces together.", "The slab is bare and stoichiometric. A learned potential (PET-OMat) chose its cut and starting positions, from which r²SCAN relaxed it, with its middle held. A reconstruction may have been missed.", "The remaining notes are on the crystal's structure and ground state.", "The gap in r²SCAN is typically 20 to 30% too narrow, by our tests."], "caution": "The crystal's structure or ground state is in some doubt; see the notes after the results.", "values": {"surface_energy_J_per_m2": 0.38, "ionisation_energy_eV": 7.67, "electron_affinity_eV": 2.53, "ionisation_energy_hse06_eV": 8.52, "electron_affinity_hse06_eV": 1.1, "gap_at_face_eV": 4.79, "filled_surface_states_above_valence_top_eV": 0.14, "empty_surface_states_below_conduction_bottom_eV": 0.21, "tensile_surface_stress_averaged_over_directions_N_per_m": 1.0, "outer_atoms_move_out_from_slab_middle_A": {"O": 0.05}}, "structure": {"cell": {"a": 21.869, "b": 6.804, "c": 7.08, "beta": 107.32}, "sites": [["La", "8f", 0.1316, 0.1497, 0.1309], ["S", "4e", 0, 0.1637, 0.25], ["S", "8f", 0.1837, 0.3131, 0.6792], ["O", "8f", 0.0218, 0.2818, 0.1092], ["O", "8f", 0.0554, 0.0353, 0.3526], ["O", "8f", 0.1482, 0.4978, 0.6266], ["O", "8f", 0.1532, 0.1897, 0.8024], ["O", "8f", 0.1776, 0.193, 0.4997], ["O", "8f", 0.2494, 0.1505, 0.2117]], "relaxed_in": "r²SCAN", "starting_structure": "a guess, made by putting other elements into another crystal's structure, and relaxing or resizing it with learned potentials", "slab": {"atoms": 102, "thickness_A": 20.3, "surface_cell": {"a": 6.8, "b": 11.45, "gamma": 72.7}}}, "ground_state": {"method": "r²SCAN", "program": "dft", "energy_above_hull_meV_per_atom": 0, "magnetic_order": "none"}, "notes_on_the_results": {"notes": ["The remaining notes are on the crystal's structure and ground state.", "Learned potentials relaxed some other structures of this formula and put them higher, and DFT didn't calculate them, so one may still be lower."]}, "run_times": {"this_property": ["The learned potential PET-OMat, first guess at the structure, which DFT may not use (34 atoms): 12 s on 4 vCPUs (AMD EPYC).", "The learned potential PET-OMat, screening and relaxations of candidate slabs, 4 runs: from 2.3 min (at most 128 atoms, 1 face) to 19 min (at most 128 atoms, 13 faces) on 16 vCPUs (AMD EPYC), summing to 31 min.", "r²SCAN relaxation in a fixed cell, 6 runs (cell with vacuum): from 17 s (34 atoms, 9 k-points, 5 steps) to 1.9 min (102 atoms, 6 k-points, 7 steps) on 16 vCPUs, summing to 5.9 min.", "r²SCAN single point, 7 runs (cell with vacuum): from 10 s (68 atoms, 6 k-points) to 48 s (102 atoms, 6 k-points) on 16 vCPUs, summing to 3.1 min.", "r²SCAN single point, 5 runs (34 atoms): from 24 s (3×3×3 k-mesh) to 36 s (9 k-points, cell with vacuum) on 4 vCPUs (Intel Xeon), summing to 2.5 min.", "r²SCAN single point with band energies, 3 runs (cell with vacuum): from 54 s (68 atoms, 9 k-points, bands at 16 k-points) to 2.0 min (102 atoms, 6 k-points, bands at 17 k-points) on 16 vCPUs (Intel Xeon), summing to 4.5 min.", "r²SCAN single point with band energies (34 atoms, 15 k-points, bands at 1 k-point): 22 s on 4 vCPUs (Intel Xeon).", "HSE06 single point with band energies (34 atoms, 15 k-points, bands at 2 k-points): 13 s on 16 vCPUs (AMD EPYC).", "HSE06 single point with band energies (34 atoms, 15 k-points, bands at 1 k-point): 28 s on 16 vCPUs (AMD EPYC).", "HSE06 single point, 3 runs (4 k-points, cell with vacuum): from 27 s (34 atoms) to 2.4 min (68 atoms) on 16 vCPUs (Intel Xeon), summing to 4.7 min.", "Together these used 14 vCPU-hours.", "These runs were for 3 cuts of its faces together."]}}